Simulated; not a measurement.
{"formula": "C18H12Cl2MnN6", "space_group": "P-1", "property": "orbital make-up of the electronic states", "method": {"name": "r²SCAN+rVV10, with Löwdin's projections of the states", "program": "our DFT code", "known_error": "In our tests on 61 crystals, our DFT code and VASP agreed within 0.05 eV on a centre and 1 point on a share nine times in ten, but another choice of orbitals often changes a share by 10 to 60% of itself, and typically moves a centre by 0.1 eV, or by 0.3 for an early metal's d and 0.7 for a metal's p."}, "notes": ["Our DFT code projects the states on free atoms' orbitals, made orthogonal by Löwdin's method, and our own script averages over energy, so counts and shares are approximate.", "A shell's centre is the mean energy of the middle 80% of its filled states, over all its element's atoms, and its marks are the means around their 10% and 90% points. Its count includes its share of the bonds, so a formally empty shell has one too.", "What a shell has below the lowest energy that is counted, as in the 2s bands of N, O and F, is left out, so its count can be short.", "Energies are from the valence-band top, and states are counted down to −12 eV. A shell may have gaps between its marks, so its centre is a mean and needn't be a level. Weight in a distant band can pull a mark far out, and the centre too.", "The shares of the highest filled and the lowest empty state are means over any states that are degenerate with them. Those within 0.3 eV can differ, since a flatter band nearby can outweigh that state.", "The rest of the states lies in shells that aren't named, such as most elements' outer s, or in no orbital, as between the atoms. Most metals' empty p shells aren't projected on, so their neighbours' counts and shares take in part of that weight.", "The remaining notes are on the crystal's structure and ground state.", "Without a U, the gap in r²SCAN+rVV10 of a compound with moments on an open d shell can be several times too narrow.", "r²SCAN+rVV10 can choose the wrong magnetic order, or give one to a crystal that really has none."], "values": {"filled_shells": {"Mn 3d": {"electrons_per_atom": 5.2, "centre_eV": -1.99, "lower_mark_eV": -3.9, "upper_mark_eV": -0.3}, "C 2p": {"electrons_per_atom": 2.5, "centre_eV": -5.94, "lower_mark_eV": -9.7, "upper_mark_eV": -2.5}, "N 2p": {"electrons_per_atom": 3.4, "centre_eV": -4.94, "lower_mark_eV": -9.5, "upper_mark_eV": -2.0}, "H 1s": {"electrons_per_atom": 0.6, "centre_eV": -6.69, "lower_mark_eV": -9.9, "upper_mark_eV": -4.3}, "Cl 3p": {"electrons_per_atom": 5.7, "centre_eV": -2.45, "lower_mark_eV": -3.6, "upper_mark_eV": -1.3}}, "shares_within_0.3_eV_of_the_valence_band_top_percent": {"Mn 3d": 55, "N 2p": 20, "Cl 3p": 12, "C 2p": 4, "H 1s": 1, "the rest": 8}, "shares_within_0.3_eV_of_the_conduction_band_bottom_percent": {"C 2p": 60, "N 2p": 34, "Mn 3d": 2, "Cl 3p": 1, "the rest": 3}, "shares_of_the_highest_filled_state_percent": {"Mn 3d": 55, "N 2p": 20, "Cl 3p": 12, "C 2p": 3, "H 1s": 1, "the rest": 8}, "shares_of_the_lowest_empty_state_percent": {"C 2p": 60, "N 2p": 32, "Mn 3d": 3, "Cl 3p": 1, "the rest": 3}}, "structure": {"cell": {"a": 8.647, "b": 10.471, "c": 10.646, "alpha": 66.05, "beta": 77.95, "gamma": 82.93}, "sites": [["Mn", "2i", 0.1109, 0.406, 0.2096], ["C", "2i", 0.0508, 0.725, 0.1428], ["C", "2i", 0.075, 0.8641, 0.1096], ["C", "2i", 0.0859, 0.8581, 0.7451], ["C", "2i", 0.1058, 0.3359, 0.7963], ["C", "2i", 0.1983, 0.8638, 0.3853], ["C", "2i", 0.2031, 0.7225, 0.412], ["C", "2i", 0.215, 0.943, 0.6975], ["C", "2i", 0.2244, 0.9155, 0.0447], ["C", "2i", 0.2433, 0.6731, 0.7207], ["C", "2i", 0.2459, 0.5281, 0.733], ["C", "2i", 0.3116, 0.6851, 0.0576], ["C", "2i", 0.3444, 0.8246, 0.0176], ["C", "2i", 0.336, 0.9371, 0.3195], ["C", "2i", 0.3456, 0.6596, 0.3751], ["C", "2i", 0.3633, 0.8866, 0.6618], ["C", "2i", 0.369, 0.3289, 0.7235], ["C", "2i", 0.3794, 0.7485, 0.6756], ["C", "2i", 0.4791, 0.7408, 0.3135], ["N", "2i", 0.0986, 0.7266, 0.7543], ["N", "2i", 0.1051, 0.4712, 0.7727], ["N", "2i", 0.1682, 0.6358, 0.1184], ["N", "2i", 0.2343, 0.2597, 0.7723], ["N", "2i", 0.3802, 0.4619, 0.7059], ["N", "2i", 0.4749, 0.878, 0.2847], ["H", "2i", 0.0235, 0.0705, 0.8661], ["H", "2i", 0.0328, 0.1055, 0.2227], ["H", "2i", 0.0894, 0.9161, 0.415], ["H", "2i", 0.097, 0.6631, 0.4607], ["H", "2i", 0.2018, 0.0506, 0.6883], ["H", "2i", 0.2466, 0.0247, 0.0144], ["H", "2i", 0.3335, 0.0492, 0.2928], ["H", "2i", 0.3543, 0.5499, 0.3928], ["H", "2i", 0.4038, 0.611, 0.0397], ["H", "2i", 0.4624, 0.8593, 0.9658], ["H", "2i", 0.465, 0.9507, 0.6244], ["H", "2i", 0.4935, 0.7004, 0.6504], ["Cl", "2i", 0.1961, 0.3165, 0.4248], ["Cl", "2i", 0.2782, 0.3149, 0.0624]], "relaxed_in": "r²SCAN+rVV10", "starting_structure": "a measured one from the Crystallography Open Database"}, "ground_state": {"method": "r²SCAN+rVV10", "program": "our DFT code", "energy_above_hull_meV_per_atom": 221, "magnetic_order": "antiferromagnetic"}, "notes_on_the_results": {"notes": ["The remaining notes are on the crystal's structure and ground state.", "Its volume ends 5% smaller than in the measured structure from which it began. The calculation leaves out thermal and zero-point expansion."]}, "run_times": {"this_property": ["Our DFT code, r²SCAN+rVV10 single point with density of states (78 atoms, 3×3×3 k-mesh, 252-point k-mesh for the density of states, spin-polarised): 24 min on 16 vCPUs (Intel Xeon)."]}}